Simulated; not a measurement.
{"formula": "In2Si2O7", "space_group": "Fd-3m", "property": "infrared spectrum", "method": {"name": "r²SCAN, from the harmonic vibrations at Γ and the Born charges", "program": "dft", "known_error": "In our tests of r²SCAN on 200 measured infrared and Raman lines of 41 crystals, half of the frequencies were within 1.6% and nine in ten within 7%, soft ones worst, but no intensity was compared with a measurement."}, "notes": ["By symmetry, the optical modes are A1g + Eg + 4T2g, seen in Raman spectra alone; 7T1u, seen in infrared spectra alone; and 3A2u + 3Eu + 2T1g + 4T2u, seen in neither.", "The lines are at their harmonic, transverse frequencies. Stability away from Γ wasn't calculated. Only some are described one by one, mostly the strongest. Intensities are areas, averaged over directions and for a mole of the formula as it's written. A relative one has the largest as 100, and is null where symmetry forbids the line. Only the main shares of the kinetic energy are given. A line with no motion named may still stretch bonds.", "The remaining notes are on the crystal's structure and ground state.", "A real form can lie above another if it is made at high pressure or temperature. DFT can also misrank two forms, as r²SCAN puts rutile above anatase, and hcp Co above bcc.", "The gap in r²SCAN is typically 20 to 30% too narrow, by our tests."], "caution": "The crystal's structure or ground state is in some doubt; see the notes after the results.", "values": {"infrared_active_lines": 7, "strongest_line_cm-1": 489, "its_intensity_km_per_mol": 4520, "total_intensity_km_per_mol": 9881, "highest_polar_longitudinal_frequency_cm-1": 831, "lines": [{"frequency_cm-1": 50, "symmetry": "T2u", "relative_intensity": null, "raman_active": false, "kinetic_energy": "In 100%"}, {"frequency_cm-1": 144, "symmetry": "T1u", "relative_intensity": 23, "raman_active": false, "kinetic_energy": "In 72%, O 19%"}, {"frequency_cm-1": 177, "symmetry": "T1u", "relative_intensity": 4, "raman_active": false, "kinetic_energy": "In 54%, O 28%, Si 18%"}, {"frequency_cm-1": 383, "symmetry": "T1u", "relative_intensity": 14, "raman_active": false, "kinetic_energy": "O 57%, Si 43%"}, {"frequency_cm-1": 489, "symmetry": "T1u", "relative_intensity": 100, "raman_active": false, "kinetic_energy": "O 68%, Si 30%"}, {"frequency_cm-1": 591, "symmetry": "T1u", "relative_intensity": 71, "raman_active": false, "kinetic_energy": "Si 56%, O 39%", "motion": "stretches Si–O"}, {"frequency_cm-1": 733, "symmetry": "T1u", "relative_intensity": 6, "raman_active": false, "kinetic_energy": "O 76%, Si 24%", "motion": "stretches Si–O"}, {"frequency_cm-1": 844, "symmetry": "T2g", "relative_intensity": null, "raman_active": true, "kinetic_energy": "O 100%", "motion": "stretches Si–O"}], "all_absorbing_lines_cm-1": [144, 177, 383, 489, 591, 623, 733], "their_relative_intensities": [23, 4, 14, 100, 71, 1, 6]}, "structure": {"origin_choice": 2, "cell": {"a": 9.432}, "sites": [["In", "16c", 0, 0, 0], ["Si", "16d", 0.5, 0.5, 0.5], ["O", "8a", 0.125, 0.125, 0.125], ["O", "48f", 0.4289, 0.125, 0.125]], "relaxed_in": "r²SCAN", "starting_structure": "a measured one from the Crystallography Open Database"}, "ground_state": {"method": "r²SCAN", "program": "dft", "energy_above_hull_meV_per_atom": 113, "magnetic_order": "none"}, "notes_on_the_results": {"notes": ["The Born charges, as means over directions and each element's atoms, are 3.51 for In, 3.97 for Si and −2.14 for O. A flat surface's strongest phonon polariton, at which the permittivity is −1, lies at 787 cm⁻¹.", "The remaining notes are on the crystal's structure and ground state.", "The crystal lies 113 meV per atom above another structure of this formula, a measured one (COD 8101227) in space group C2/m."]}, "run_times": {"this_property": ["r²SCAN DFPT Γ-point phonons, permittivity and Born charges with their ground state (22 atoms, 4×4×4 k-mesh, 4×4×4 k-mesh for the field's response in a reduced basis): 2.3 min on 16 vCPUs (AMD EPYC)."]}}